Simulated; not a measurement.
{"formula": "Y2SiBr2", "space_group": "P-3m1", "property": "orbital make-up of the electronic states", "method": {"name": "r²SCAN+rVV10, with Löwdin's projections of the states", "program": "our DFT code", "known_error": "In our tests on 61 crystals, our DFT code and VASP agreed within 0.05 eV on a centre and 1 point on a share nine times in ten, but another choice of orbitals often changes a share by 10 to 60% of itself, and typically moves a centre by 0.1 eV, or by 0.3 for an early metal's d and 0.7 for a metal's p."}, "notes": ["Our DFT code projects the states on free atoms' orbitals, made orthogonal by Löwdin's method, and our own script averages over energy, so counts and shares are approximate.", "A shell's centre is the mean energy of the middle 80% of its filled states, over all its element's atoms, and its marks are the means around their 10% and 90% points. Its count includes its share of the bonds, so a formally empty shell has one too.", "Energies are from the valence-band top, and states are counted down to −17 eV. A shell may have gaps between its marks, so its centre is a mean and needn't be a level. Weight in a distant band can pull a mark far out, and the centre too.", "The shares of the highest filled and the lowest empty state are means over any states that are degenerate with them. Those within 0.3 eV can differ, since a flatter band nearby can outweigh that state.", "The rest of the states lies in shells that aren't named, such as most elements' outer s, or in no orbital, as between the atoms. Most metals' empty p shells aren't projected on, so their neighbours' counts and shares take in part of that weight.", "The d shell of Y is wide enough to take in part of the neighbours' states, so its weight in the filled states can be too high.", "These states are calculated without spin–orbit coupling, which would split Br 4p."], "caution": "The crystal's structure or ground state is in some doubt; see the notes after the results.", "values": {"filled_shells": {"Y 4d": {"electrons_per_atom": 1.9, "centre_eV": null, "lower_mark_eV": null, "upper_mark_eV": -0.5}, "Si 3p": {"electrons_per_atom": 3.3, "centre_eV": -1.28, "lower_mark_eV": -2.5, "upper_mark_eV": -0.5}, "Br 4p": {"electrons_per_atom": 5.4, "centre_eV": -4.39, "lower_mark_eV": -5.1, "upper_mark_eV": -3.7}}, "shares_within_0.3_eV_of_the_valence_band_top_percent": {"Si 3p": 48, "Y 4d": 44, "Br 4p": 6, "the rest": 1}, "shares_within_0.3_eV_of_the_conduction_band_bottom_percent": {"Y 4d": 88, "Br 4p": 5, "Si 3p": 3, "the rest": 4}, "shares_of_the_highest_filled_state_percent": {"Si 3p": 49, "Y 4d": 40, "Br 4p": 10, "the rest": 1}, "shares_of_the_lowest_empty_state_percent": {"Y 4d": 92, "Br 4p": 4, "the rest": 4}}, "structure": {"cell": {"a": 4.103, "c": 9.821}, "sites": [["Y", "2d", "1/3", "2/3", 0.162], ["Si", "1a", 0, 0, 0], ["Br", "2d", "1/3", "2/3", 0.6593]], "relaxed_in": "r²SCAN+rVV10", "starting_structure": "a calculated one from the Alexandria database"}, "ground_state": {"method": "r²SCAN+rVV10", "program": "our DFT code", "energy_above_hull_meV_per_atom": 0, "magnetic_order": "none"}, "notes_on_the_results": {"notes": ["Part of Y 4d lies far down, among the s bands, which pull its lower mark down to −8.2 eV, and can pull its centre too, which comes out at −2.74 eV, so neither is given as a value.", "The remaining notes are on the crystal's structure and ground state.", "In r²SCAN+rVV10, a gap as narrow as this crystal's is often half the real one, or less."]}, "run_times": {"this_property": ["Our DFT code, r²SCAN+rVV10 single point with density of states (5 atoms, 192 k-points, 1,536-point k-mesh for the density of states): 7 s on 16 vCPUs (AMD EPYC)."]}}